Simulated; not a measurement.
{"material": "amorphous SiO₂/largely crystalline HfO₂ with an oxide layer of Sc", "family": "dipole layers between amorphous silica and largely crystalline hafnia", "design": {"dopant": "Sc", "codopant": null, "share": 50}, "added_cations_1e14_per_cm2": {"Sc": 7.26}, "method": "Learned potentials made this structure. NEP89 quenched the two films, and PET-MAD relaxed them, and then, with every mass set to 25 u, melted the middle of the stack at 5000 K, held it at 3200 K for 4.5 ps, cooled it to 1400 K in 9 ps and then to 100 K, and relaxed it. r²SCAN at 500 eV (PAW, Γ point, dipole correction) then relaxed it for up to 12 steps, towards 0.12 eV/Å. Atoms tagged 0 stayed where the potentials put them, and those tagged 2 moved as one body. The undoped stacks' and crystalline oxides' values were calculated beforehand in the DFT code, with the same PAW files. A threshold shift is the vacuum step of a blank, which is the same stack with a layer of HfO₂, less this stack's.", "check_against_measurements": "This method missed its check: for six elements, differences between mean shifts were 0.32 V off, where 0.25 was allowed and predicting no change gives 0.44. That supports a large change's direction, and not its size. The other quantities are unchecked. Measured with Sc alone, in other stacks: −0.05 V for a whole film of its oxide, with fixed charge taken out (Adachi et al., ECS Transactions 11(4), 157, 2007).", "limits": "There is no silicon channel, gate metal or fixed charge, and the layer was put at the interface by hand. The potentials have no explicit long-range electrostatics. PET-MAD's energies favour large dipoles more than r²SCAN's do, so it probably exaggerates differences between layers. The slab's free faces can set its gap. The melt's height is fixed by an assumed volume for each oxide, which the added thickness mostly repeats.", "note": "This is one small glass. Its step scatters from glass to glass by 0.6 to 1.2 V, depending on the layer, so only the mean of many is a prediction. A state's shares are as the DFT code divides it among the atoms, and another division would give other shares.", "zero_of_the_shifts": "The blank only adds HfO₂ to HfO₂, which should shift nothing, yet its vacuum step lies 0.26 ± 0.05 V from that of the stack with no layer, for an unknown cause. So the zero of these shifts is unsure by about that much, and those from the blank were mostly more negative than the measured ones. This layer's mean shift is negative from the blank and positive from the stack with no layer, so the calculation doesn't show which way it moves a threshold.", "threshold_shift_of_all_cells_V": {"mean": -0.062, "standard_error": 0.065, "cells": 127, "mean_from_the_stack_with_no_layer": 0.209}, "r2SCAN": {"vacuum_step_hafnia_less_silica_eV": -1.384, "slab_gap_eV": 4.188, "highest_filled_state_shares": {"O": 0.94, "Si": 0.04, "Hf": 0.0, "Sc": 0.02}, "lowest_empty_state_shares": {"O": 0.32, "Si": 0.0, "Hf": 0.25, "Sc": 0.43}, "threshold_shift_V": 0.588, "largest_force_left_eV_per_angstrom": 0.119, "dopants": {"Sc": {"effective_coordination_number": 4.49, "oxygen_bond_angstrom": 2.052, "share_of_its_oxygens_on_Si": 0.38, "share_of_its_oxygens_on_Hf": 0.58}}, "Si_O_Si_bridges": 42, "oxygens_on_one_Si": 12, "O_O_bonds": 0}, "structure_from_the_learned_potentials": {"cell_angstrom": [10.5, 10.5, 29.0], "elements": "O Si O O Si O O O Si O O O Si Si O O Si O O Si Si Si O O O O O O O Si Si O O Si O Si Si O Si O O O O O O O Si O O Si O Si O Si O Si O O O Si O O O Si O O Si Si O O O O O O Hf O O Hf O Hf O Hf O O Hf O O O O O O Hf O O Hf Hf O O Hf O Hf O O O O O O Hf Hf Hf O Hf O Hf Hf O Hf O O O O Hf O O O Hf Hf O O Hf O O O Hf O O Hf O O O Hf O O O Sc Sc O O Sc Sc O O Sc O O Sc O O O O Sc O Sc O", "tags": "11101001111001111000000001101101110011010000100011111010011010010000101122212222121121212211212111112211211111222112112211221221122212111222122111111111111111111111", "positions_angstrom": [[2.91, 8.76, 12.297], [7.42, 8.807, 14.659], [5.886, 6.053, 9.432], [5.727, 4.44, 7.497], [4.019, 1.257, 14.592], [9.86, 3.636, 6.098], [4.069, 10.345, 7.836], [9.308, 9.038, 10.878], [7.154, 1.398, 14.651], [6.844, 3.765, 9.756], [9.488, 6.492, 11.877], [3.89, 1.062, 5.494], [5.192, 7.603, 6.282], [7.208, 2.19, 9.857], [0.672, 4.988, 10.308], [3.214, 5.704, 9.268], [1.615, 6.03, 9.456], [2.062, 2.992, 5.846], [9.553, 6.292, 6.256], [6.739, 4.906, 8.655], [4.602, 10.347, 6.291], [10.162, 10.208, 6.724], [0.714, 2.523, 8.034], [4.682, 3.587, 5.41], [3.867, 2.398, 7.752], [8.0, 8.091, 13.224], [9.383, 3.141, 17.619], [0.279, 1.008, 5.926], [8.728, 2.008, 9.214], [8.36, 8.505, 9.604], [3.622, 2.554, 6.133], [1.572, 7.313, 10.445], [1.79, 0.736, 12.361], [9.413, 8.126, 12.258], [6.201, 0.14, 6.459], [4.479, 6.776, 9.125], [2.679, 8.437, 10.75], [0.653, 1.568, 10.403], [4.22, 1.172, 8.778], [3.335, 1.354, 10.117], [7.399, 4.626, 5.522], [4.439, 8.884, 5.584], [8.222, 4.952, 7.969], [5.248, 6.187, 5.487], [5.854, 1.394, 9.299], [1.017, 6.368, 7.963], [5.783, 4.693, 5.905], [9.318, 7.638, 8.591], [0.081, 8.631, 13.188], [0.025, 5.195, 11.823], [2.004, 9.753, 10.094], [1.986, 0.712, 10.777], [7.114, 2.006, 16.146], [8.778, 4.847, 6.422], [7.517, 2.096, 11.464], [7.301, 9.563, 6.961], [8.658, 9.953, 6.182], [8.139, 2.484, 13.88], [3.887, 1.701, 16.165], [10.303, 7.266, 7.347], [7.227, 4.633, 12.503], [10.142, 0.188, 8.278], [4.367, 7.405, 7.652], [8.076, 3.295, 12.44], [7.586, 9.566, 8.564], [0.325, 8.695, 6.693], [10.347, 1.604, 9.045], [0.586, 2.57, 6.418], [9.691, 3.756, 12.182], [6.732, 8.081, 6.559], [7.316, 7.672, 10.469], [4.125, 7.999, 10.129], [8.911, 9.435, 21.576], [5.411, 6.712, 21.775], [1.912, 8.186, 23.161], [5.362, 5.349, 17.836], [3.653, 1.79, 23.585], [0.158, 0.35, 22.055], [5.404, 4.183, 21.579], [0.158, 5.599, 22.062], [0.64, 3.697, 15.112], [5.413, 8.185, 23.166], [3.737, 5.365, 19.928], [2.95, 2.38, 14.012], [7.159, 0.348, 22.062], [3.67, 0.028, 19.874], [7.157, 1.788, 23.59], [7.32, 2.821, 19.494], [0.161, 9.481, 23.528], [1.909, 6.712, 21.773], [0.123, 6.082, 16.088], [8.909, 4.184, 19.434], [1.908, 1.462, 21.769], [3.681, 2.839, 19.687], [8.905, 2.935, 23.166], [0.408, 6.532, 18.054], [5.59, 1.504, 14.12], [7.854, 7.976, 15.999], [7.044, 1.403, 18.094], [5.835, 8.76, 14.647], [1.906, 2.934, 23.162], [7.164, 9.482, 23.538], [2.05, 5.29, 17.995], [8.902, 0.385, 18.012], [3.661, 7.042, 23.585], [8.89, 5.748, 17.962], [0.17, 2.823, 19.79], [5.474, 4.035, 19.497], [7.063, 6.772, 17.405], [4.169, 8.184, 13.785], [0.158, 1.787, 23.586], [3.659, 5.599, 22.06], [8.91, 6.712, 21.774], [0.193, 1.47, 18.327], [1.927, 9.262, 19.388], [8.908, 1.465, 21.773], [1.971, 3.913, 19.503], [0.17, 0.114, 19.942], [3.663, 9.484, 23.536], [0.162, 7.039, 23.589], [0.686, 0.825, 14.734], [8.871, 9.43, 19.482], [5.416, 9.432, 21.58], [5.409, 1.461, 21.776], [7.228, 5.08, 16.042], [8.912, 8.185, 23.163], [7.158, 5.597, 22.063], [0.196, 5.389, 19.844], [7.41, 8.137, 18.988], [3.658, 0.348, 22.059], [7.149, 4.23, 23.54], [1.915, 9.433, 21.575], [2.044, 7.814, 17.869], [5.405, 2.936, 23.164], [7.111, 0.063, 19.93], [2.618, 7.537, 14.781], [5.441, 9.209, 19.364], [8.9, 4.184, 21.582], [7.163, 7.038, 23.59], [1.906, 4.183, 21.579], [3.688, 6.662, 18.316], [0.151, 4.23, 23.536], [3.654, 4.233, 23.537], [5.455, 0.161, 17.98], [2.404, 3.143, 15.936], [1.699, 5.799, 14.787], [3.569, 4.701, 15.666], [1.822, 0.173, 17.999], [6.827, 6.514, 11.993], [5.495, 4.026, 16.233], [5.417, 2.805, 17.868], [5.107, 6.833, 12.749], [3.676, 1.346, 18.247], [3.552, 10.236, 14.346], [10.437, 8.192, 19.149], [0.9, 2.275, 13.561], [7.806, 10.408, 14.603], [3.707, 8.062, 19.742], [1.16, 5.344, 12.94], [5.268, 7.843, 17.725], [1.527, 9.793, 13.825], [1.856, 2.641, 17.83], [9.266, 4.493, 16.134], [7.14, 5.3, 19.932]]}, "structure_after_r2SCAN": {"cell_angstrom": [10.5, 10.5, 29.0], "elements": "O Si O O Si O O O Si O O O Si Si O O Si O O Si Si Si O O O O O O O Si Si O O Si O Si Si O Si O O O O O O O Si O O Si O Si O Si O Si O O O Si O O O Si O O Si Si O O O O O O Hf O O Hf O Hf O Hf O O Hf O O O O O O Hf O O Hf Hf O O Hf O Hf O O O O O O Hf Hf Hf O Hf O Hf Hf O Hf O O O O Hf O O O Hf Hf O O Hf O O O Hf O O Hf O O O Hf O O O Sc Sc O O Sc Sc O O Sc O O Sc O O O O Sc O Sc O", "tags": "11101001111001111000000001101101110011010000100011111010011010010000101122212222121121212211212111112211211111222112112211221221122212111222122111111111111111111111", "positions_angstrom": [[3.027, 8.685, 12.332], [7.73, 8.714, 14.674], [5.91, 6.083, 9.392], [5.727, 4.44, 7.497], [4.417, 1.199, 14.523], [9.86, 3.636, 6.098], [4.069, 10.345, 7.836], [9.384, 9.032, 10.855], [7.54, 1.306, 14.588], [6.844, 3.779, 9.772], [9.658, 6.474, 11.838], [3.89, 1.062, 5.494], [5.192, 7.603, 6.282], [7.223, 2.202, 9.84], [0.756, 4.94, 10.241], [3.246, 5.685, 9.244], [1.658, 6.024, 9.425], [2.062, 2.992, 5.846], [9.553, 6.292, 6.256], [6.739, 4.906, 8.655], [4.602, 10.347, 6.291], [10.162, 10.208, 6.724], [0.714, 2.523, 8.034], [4.682, 3.587, 5.41], [3.867, 2.398, 7.752], [8.226, 8.023, 13.211], [9.96, 3.196, 17.571], [0.279, 1.008, 5.926], [8.734, 2.038, 9.163], [8.389, 8.513, 9.607], [3.622, 2.554, 6.133], [1.617, 7.283, 10.451], [1.926, 0.747, 12.357], [9.602, 8.116, 12.214], [6.201, 0.14, 6.459], [4.479, 6.776, 9.125], [2.72, 8.407, 10.789], [0.639, 1.513, 10.411], [4.22, 1.172, 8.778], [3.323, 1.363, 10.096], [7.399, 4.626, 5.522], [4.439, 8.884, 5.584], [8.222, 4.952, 7.969], [5.248, 6.187, 5.487], [5.856, 1.407, 9.305], [1.017, 6.368, 7.963], [5.783, 4.693, 5.905], [9.318, 7.638, 8.591], [0.291, 8.652, 13.108], [0.174, 5.164, 11.765], [2.029, 9.721, 10.15], [1.999, 0.701, 10.764], [7.577, 2.007, 16.043], [8.778, 4.847, 6.422], [7.61, 2.088, 11.423], [7.301, 9.563, 6.961], [8.658, 9.953, 6.182], [8.528, 2.308, 13.741], [4.378, 1.644, 16.095], [10.303, 7.266, 7.347], [7.409, 4.545, 12.605], [10.142, 0.188, 8.278], [4.367, 7.405, 7.652], [8.279, 3.228, 12.4], [7.586, 9.566, 8.564], [0.325, 8.695, 6.693], [10.347, 1.604, 9.045], [0.586, 2.57, 6.418], [9.849, 3.747, 12.09], [6.732, 8.081, 6.559], [7.392, 7.643, 10.487], [4.148, 7.996, 10.127], [9.557, 9.563, 21.493], [6.058, 6.84, 21.692], [2.558, 8.314, 23.078], [5.941, 5.416, 17.737], [4.3, 1.918, 23.502], [0.804, 0.478, 21.972], [6.051, 4.31, 21.495], [0.804, 5.726, 21.979], [1.186, 3.755, 15.114], [6.06, 8.313, 23.082], [4.364, 5.485, 19.851], [3.344, 2.326, 13.966], [7.806, 0.476, 21.979], [4.304, 0.144, 19.806], [7.803, 1.916, 23.507], [7.923, 2.945, 19.414], [0.808, 9.609, 23.445], [2.556, 6.839, 21.69], [0.697, 6.178, 16.012], [9.542, 4.269, 19.365], [2.554, 1.59, 21.686], [4.303, 2.955, 19.629], [9.552, 3.062, 23.083], [1.045, 6.645, 17.971], [5.987, 1.38, 14.039], [8.312, 7.93, 15.973], [7.668, 1.493, 18.024], [6.144, 8.606, 14.719], [2.552, 3.062, 23.079], [7.811, 9.609, 23.455], [2.674, 5.396, 17.896], [9.528, 0.484, 17.932], [4.307, 7.17, 23.502], [9.549, 5.816, 17.911], [0.794, 2.937, 19.72], [6.08, 4.126, 19.41], [7.651, 6.762, 17.47], [4.478, 8.193, 13.736], [0.804, 1.915, 23.503], [4.305, 5.726, 21.977], [9.556, 6.84, 21.691], [0.812, 1.57, 18.259], [2.553, 9.372, 19.316], [9.554, 1.593, 21.69], [2.595, 4.032, 19.422], [0.8, 0.233, 19.868], [4.31, 9.612, 23.453], [0.809, 7.167, 23.506], [1.044, 0.833, 14.795], [9.504, 9.54, 19.405], [6.063, 9.56, 21.497], [6.056, 1.589, 21.693], [7.861, 5.078, 16.045], [9.558, 8.313, 23.08], [7.805, 5.725, 21.98], [0.847, 5.507, 19.765], [8.053, 8.241, 18.951], [4.305, 0.476, 21.976], [7.795, 4.358, 23.456], [2.562, 9.561, 21.492], [2.671, 7.931, 17.806], [6.052, 3.064, 23.081], [7.753, 0.191, 19.851], [3.065, 7.44, 14.802], [6.081, 9.306, 19.305], [9.546, 4.312, 21.498], [7.809, 7.166, 23.507], [2.552, 4.311, 21.496], [4.301, 6.781, 18.25], [0.797, 4.358, 23.452], [4.3, 4.361, 23.453], [6.091, 0.24, 17.917], [3.0, 3.176, 15.87], [2.115, 5.741, 14.639], [4.218, 4.646, 15.554], [2.443, 0.274, 17.934], [7.052, 6.439, 12.011], [6.106, 4.056, 16.144], [6.003, 2.864, 17.8], [5.313, 6.814, 12.66], [4.3, 1.438, 18.19], [3.87, 10.212, 14.234], [11.066, 8.305, 19.064], [1.261, 2.274, 13.623], [8.138, 10.301, 14.604], [4.322, 8.18, 19.682], [1.344, 5.296, 12.851], [5.915, 7.911, 17.733], [1.764, 9.782, 13.805], [2.481, 2.747, 17.78], [9.859, 4.591, 16.122], [7.755, 5.447, 19.797]]}, "run_times": ["melt and quench of 2 cells with the learned potential PET-MAD, 64 runs (164 atoms): 3,988 to 5,623 s each on 4 vCPUs (AMD EPYC).", "r²SCAN relaxation, 127 runs (164 atoms): 100 to 1,087 s each on 16 vCPUs (AMD EPYC, Intel Xeon).", "HSE06 single point, 4 runs (164 atoms): 388 to 533 s each on 16 vCPUs (AMD EPYC)."]}